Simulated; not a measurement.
{"material": "amorphous Si₆₅La₂₁Sc₁₄ oxide", "family": "silicate, aluminate and oxynitride glasses", "design": {"Al": 0, "Mg": 0, "Sr": 0, "La": 21, "Y": 0, "Sc": 14, "Ta": 0, "Ti": 0, "nitrogen": 0}, "nominal_atomic_percent": {"Si": 23.01, "La": 7.43, "Sc": 4.96, "O": 64.6}, "method": "A learned potential (a NEP fitted to r²SCAN) cooled 16 melts of about 401 atoms from 3878 K at 7 K/ps in LAMMPS. Anions were kept from pairing in the melts, and any percentage of N in the name is of the anions. The densities and neighbours are the potential's, at 300 K, over the 16 that stayed amorphous. The mean coordination counts the anions around a cation, which lie within 3.2 Å of La, 2.75 Å of Sc and 2.1 Å of Si. The neighbours are counted in the same way. The rest are means over small cells, which the potential quenched faster. r²SCAN in the DFT code relaxed the atoms without spin, in a cell whose volume the potential had set, and HSE06 was run on the result. A gap lies between a cell's highest filled and lowest empty levels at Γ, so tail and defect states count. The formation energy is from the elements' crystals and O₂ and N₂ molecules, with no correction. The quench is many orders of magnitude faster than any real melt's, and the glass has no hydrogen or pores, so a deposited film may be denser or lighter. This composition may crystallise or unmix when it is really melted.", "check_against_measurements": {"summary": "This method's density was compared with 56 measurements on bulk silicate, aluminate and oxynitride glasses, of which 23 were new after the potential's last refit. It was 4% low on average and 11% low at worst, in the only glass with Ta, and a change between two glasses was off by 3.7% (root mean square). Only one glass had Ti, and every one with nitrogen also had Mg, Sr, Sc, Y or La. The number density is the same quantity over the known mean mass, so it has the same errors. No deposited film was compared, and nor was any gap, formation energy or coordination number.", "properties": {"density": {"bar": "met", "least_change_taken_as_resolved": "8%"}, "number density": {"bar": "met", "least_change_taken_as_resolved": "8%"}}}, "density_g_per_cm3": {"mean": 3.368, "standard_error": 0.013}, "atoms_per_nm3": {"mean": 69.086, "standard_error": 0.247}, "mean_coordination": {"mean": 4.864, "standard_error": 0.013}, "formation_energy_ev_per_atom": {"mean": -3.184, "standard_error": 0.004}, "r2scan_gap_ev": {"mean": 4.516, "standard_error": 0.14}, "hse06_gap_ev": {"mean": 5.821, "standard_error": 0.15}, "each_glass_density_g_per_cm3": [3.277, 3.296, 3.419, 3.316, 3.409, 3.404, 3.394, 3.433, 3.399, 3.402, 3.359, 3.386, 3.305, 3.43, 3.362, 3.298], "neighbours": {"La": {"O": {"number": 7.075, "distance_angstrom": 2.574}}, "Sc": {"O": {"number": 5.549, "distance_angstrom": 2.144}}, "Si": {"O": {"number": 4.002, "distance_angstrom": 1.632}}}, "small_cells": {"asked": 6, "relaxed": 6, "with_hse06": 6, "whose_relaxation_ended_early": 0, "with_crystalline_order": 0}, "run_times": ["a learned potential's quench at 7 K/ps in LAMMPS, 4 melts to a run, 4 runs (401 atoms): 2,743 to 3,949 s each on 4 vCPUs (AMD EPYC, Intel Xeon).", "a learned potential's quench of 6 small cells in LAMMPS (79 atoms): 244 s on 4 vCPUs (AMD EPYC).", "r²SCAN relaxation, 6 runs (79 to 82 atoms): 27 to 97 s each on 16 vCPUs (AMD EPYC, Intel Xeon).", "r²SCAN single point, 6 runs (79 to 82 atoms): 5 to 14 s each on 16 vCPUs (AMD EPYC, Intel Xeon).", "HSE06 single point, 6 runs (79 to 82 atoms): 14 to 37 s each on 16 vCPUs (AMD EPYC, Intel Xeon)."]}